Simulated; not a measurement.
{"formula": "Zr2FeNiSb2", "space_group": "R3m", "property": "shifts of the vibrations at Γ with pressure", "method": {"name": "harmonic modes at Γ, from force constants by perturbation theory in r²SCAN, in cells with 2% less and more volume, with the shape and atoms relaxed", "program": "The DFT code, with our own scripts for the modes and their slopes", "known_error": "In our tests on 14 insulators without moments, half of 62 measured slopes, all under 10 cm⁻¹ per GPa, were met within 0.4, and nine in ten within 1.1."}, "notes": ["A Grüneisen parameter is −d ln ν/d ln V, and a slope is that times the frequency over the bulk modulus, both at zero pressure and 0 K.", "In our tests, two codes' Grüneisen parameters differed by up to 0.15 for lines above 170 cm⁻¹, and mostly by up to 0.4 for those from 90 to 150, and none under 90 was compared. For a line near 90 cm⁻¹ that pressure softens fast, they were −5.9 and −4.4.", "Polar modes are taken at their transverse frequencies.", "The values leave out spin–orbit coupling."], "caution": "The crystal's structure or ground state is in some doubt; see the notes after the results.", "structure": {"cell": {"a": 4.32, "c": 20.992}, "sites": [["Zr", "3a", 0, 0, 0], ["Zr", "3a", 0, 0, 0.4947], ["Fe", "3a", 0, 0, 0.1198], ["Ni", "3a", 0, 0, 0.6233], ["Sb", "3a", 0, 0, 0.2454], ["Sb", "3a", 0, 0, 0.7497]], "relaxed_in": "r²SCAN", "starting_structure": "a calculated one, made by putting other elements into a structure from the Materials Project or the Crystallography Open Database and relaxing it with the learned potential PET-OMat"}, "values": {"highest_mode_slope_cm-1_per_GPa": 2.8, "highest_mode_gruneisen_parameter": 1.45, "least_gruneisen_parameter_of_modes_from_50_cm-1": 1.2, "modes": [{"frequency_cm-1": 130, "symmetry": "E", "allowed_in": "Raman and infrared", "gruneisen_parameter": 1.2, "slope_cm-1_per_GPa": 1.1, "kinetic_energy_and_motion": "Sb 52%, Zr 19%, Ni 18%"}, {"frequency_cm-1": 166, "symmetry": "E", "allowed_in": "Raman and infrared", "gruneisen_parameter": 1.8, "slope_cm-1_per_GPa": 2.1, "kinetic_energy_and_motion": "Zr 53%, Sb 39%"}, {"frequency_cm-1": 169, "symmetry": "A1", "allowed_in": "Raman and infrared", "gruneisen_parameter": 1.7, "slope_cm-1_per_GPa": 2.0, "kinetic_energy_and_motion": "Sb 92%"}, {"frequency_cm-1": 198, "symmetry": "A1", "allowed_in": "Raman and infrared", "gruneisen_parameter": 1.64, "slope_cm-1_per_GPa": 2.3, "kinetic_energy_and_motion": "Sb 50%, Zr 36%"}, {"frequency_cm-1": 206, "symmetry": "E", "allowed_in": "Raman and infrared", "gruneisen_parameter": 1.71, "slope_cm-1_per_GPa": 2.5, "kinetic_energy_and_motion": "Sb 45%, Zr 41%"}, {"frequency_cm-1": 208, "symmetry": "A1", "allowed_in": "Raman and infrared", "gruneisen_parameter": 1.78, "slope_cm-1_per_GPa": 2.6, "kinetic_energy_and_motion": "Zr 63%, Ni 27%"}, {"frequency_cm-1": 218, "symmetry": "E", "allowed_in": "Raman and infrared", "gruneisen_parameter": 2.01, "slope_cm-1_per_GPa": 3.1, "kinetic_energy_and_motion": "Ni 48%, Zr 36%; stretches Ni–Sb"}, {"frequency_cm-1": 219, "symmetry": "A1", "allowed_in": "Raman and infrared", "gruneisen_parameter": 1.71, "slope_cm-1_per_GPa": 2.7, "kinetic_energy_and_motion": "Ni 52%, Zr 45%"}, {"frequency_cm-1": 241, "symmetry": "E", "allowed_in": "Raman and infrared", "gruneisen_parameter": 1.89, "slope_cm-1_per_GPa": 3.3, "kinetic_energy_and_motion": "Fe 74%, Zr 18%; stretches Fe–Sb"}, {"frequency_cm-1": 264, "symmetry": "A1", "allowed_in": "Raman and infrared", "gruneisen_parameter": 1.45, "slope_cm-1_per_GPa": 2.8, "kinetic_energy_and_motion": "Fe 83%; stretches Fe–Sb"}], "bulk_modulus_GPa": 139, "percent_change_of_axes_for_1_percent_of_volume": {"a": 0.33, "c": 0.33}}, "ground_state": {"method": "r²SCAN", "program": "dft", "energy_above_hull_meV_per_atom": 0, "magnetic_order": "none"}, "notes_on_the_results": {"notes": ["A separate calculation of its harmonic spectrum, by frozen waves, found no imaginary mode at its own wavevectors.", "The remaining notes are on the crystal's structure and ground state.", "Without spin–orbit coupling, a narrow gap in r²SCAN of a compound of Sb, Te, Hg or Tl can be too wide as well as too narrow."]}, "run_times": {"this_property": ["r²SCAN relaxation in a fixed cell, 5 runs (6 atoms, 392 k-points): from 18 s (2 steps) to 34 s (4 steps) on 4 vCPUs (AMD EPYC), summing to 2.2 min.", "r²SCAN DFPT Γ-point phonons with their ground state, 3 runs (6 atoms, 196 k-points): 19 to 23 s each on 16 vCPUs (Intel Xeon), summing to 63 s.", "Together these used 26 vCPU-minutes."]}}